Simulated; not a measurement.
{"what": "The passage of one Ni atom through monolayer h-BN with a six-atom hole (one ring) whose 6 rim atoms each carry one H.", "series": ["Metals through monolayer h-BN with a six-atom hole (one ring) whose 6 rim atoms each carry one H (the metal changes)", "Ni through openings in monolayer h-BN (the opening changes)", "Ni through sheets with a six-atom hole (one ring) whose 6 rim atoms each carry one H (the sheet changes)"], "method": "Plane-wave PAW DFT in our DFT code, with a smooth cutoff about 510 eV, Gaussian smearing of 0.01 eV, a dipole correction and a search for lower electronic states at each minimum and top. Structures, and every value that names no other method, are from r²SCAN+rVV10 on Γ alone, at its own lattice constant. The values of HSE06+rVV10, rev-vdW-DF2, RPBE are single points at those structures, and not their own minima or saddles. HSE06's rVV10 has our DFT code's own fitted damping. RPBE has no dispersion. The periodic cell is neutral, with one guest, and the sheet free-standing, with no substrate, metal film or field. Energies are static, with no zero-point or thermal terms, and with collinear spin and no spin–orbit coupling.", "search": "The learned potential PET-MAD-S 1.6 proposed the structures: it dropped the atom on up to ten spots of each face (or of one, where they're alike) and put it at 16 random places in the sheet, all within 3.5 Å of the defect's middle, and relaxed 1 way through, of which 1 had its minima relaxed in DFT. The minima and tops given here were then relaxed in r²SCAN+rVV10, with every atom free and the cell fixed, the tops by a climbing elastic band. The atom was also dropped into the widest channel in r²SCAN+rVV10 itself. The path is the lowest over all those hops, which may be joined through copies by symmetry. Hops that looked far lower than the highest weren't climbed. No path was tried on which the atom stays behind in place of one of the sheet's, so a lower route may exist.", "lab_check": "The barriers are unchecked, as we found no measured one for a metal's passage through a known opening. Against related measurements, mostly on supported sheets or bulk crystals, r²SCAN+rVV10 missed two of our marks. Taking a top under the free atom's energy plus 0.3 eV as passable, it gave 4 of 5 reported outcomes (3 of them inferred with DFT's help), but not the only one that was blocked, Au at bilayer silica. For K on graphene it gave a binding 46% (0.46 eV) stronger, and a height just over 7% lower, than those on graphite, against marks of 25% and 7%. It met our marks on 6 bond lengths in graphene's holes (1.2% off on average; 4 are EXAFS fits of N-doped carbon powders) and on adatoms' sites and magnetism (5 of 6 right, but not Co's site).", "known_errors": "The search can miss a lower path or minimum. A second one, with other random starts and twice the effort, moved 5 of 58 random cases' barriers by over 0.1 eV: one down by 0.4 eV (53%), and four up by 8 to 14%. Another learned potential led DFT to a barrier over 0.1 eV lower in 2 of 27 (by 4 to 5%), and to such a deeper minimum in 1 of 28 (by 7% of its binding). Cells about twice as large moved 10 barriers by 0.05 eV on average (1.5% of their mean, but 45% of the smallest), and their binding energies by up to 7%, though the cases that depend most on the k-mesh weren't among them. In 4 cases VASP, on the same structures, differed by up to 0.02 eV in the barrier (at most 8%) and up to 0.13 eV in the binding energy (29% of that one).", "definitions": "A minimum counts if the guest has pulled none of the sheet's atoms from its place and lies within 4.3 Å of the defect's axis, or else only where no other was found. A landing is the lowest such one that an atom dropped from that side relaxed into, which can lie within the sheet, or at which the proposed paths stopped at over 0.5 Å from the middle on that side, if the way from there has the same top. A barrier is the path's top over that landing, so it leaves out the energy to get away again afterwards. The binding energy is the free atom's and the empty sheet's, less that of the deepest minimum that counts, which needn't lie on the path. A height is over the sheet's middle plane, as that lies about the atom. The solid metal is fcc Ni.", "doubts": ["Some of these results are doubtful; see the notes after them."], "empty_sheet": {"cell": "B33N33H6", "unstrained_lattice_constant_A": 2.499, "faces_are_alike": true, "widest_straight_channel_radius_to_the_nuclei_A": 1.73, "buckling_A": 0.03, "cell_moment_muB": {"r²SCAN+rVV10": 0.0, "HSE06+rVV10": 0.0, "rev-vdW-DF2": 0.0, "RPBE": 0.0}, "highest_filled_and_lowest_empty_level_from_the_upper_vacuum_eV": {"r²SCAN+rVV10": [-6.09, -1.19], "HSE06+rVV10": [-6.64, -1.07]}, "about": "This is the lowest form that was found from starts near the plain cut. One whose atoms have hopped to other sites could be lower.", "largest_move_as_the_opening_relaxed_A": 0.18}, "free_atom_moment_muB": {"r²SCAN+rVV10": 2.0, "HSE06+rVV10": 2.0, "rev-vdW-DF2": 2.0, "RPBE": 2.0}, "outcome": "In r²SCAN+rVV10 the opening holds the atom 0.9 eV more tightly than the perfect sheet does, so getting away costs more than passing.", "energies": {"barrier_from_above_eV": {"r²SCAN+rVV10": 0.65, "HSE06+rVV10": 0.59, "rev-vdW-DF2": 0.57, "RPBE": 0.52}, "binding_energy_eV": {"r²SCAN+rVV10": 1.56, "HSE06+rVV10": 0.77, "rev-vdW-DF2": 1.82, "RPBE": 1.16}, "top_over_the_free_atom_eV": {"r²SCAN+rVV10": -0.91, "HSE06+rVV10": -0.19, "rev-vdW-DF2": -1.25, "RPBE": -0.64}, "deepest_minimum_over_the_solid_metal_eV": {"r²SCAN+rVV10": 3.28}, "top_over_the_solid_metal_eV": {"r²SCAN+rVV10": 3.94}, "deepest_minimum_over_an_adatom_on_the_perfect_sheet_eV": {"r²SCAN+rVV10": -0.91, "HSE06+rVV10": -0.54, "rev-vdW-DF2": -0.71, "RPBE": -0.73}, "top_over_an_adatom_on_the_perfect_sheet_eV": {"r²SCAN+rVV10": -0.25, "HSE06+rVV10": 0.04, "rev-vdW-DF2": -0.14, "RPBE": -0.21}}, "agreement": {"barrier_from_above": "The 4 functionals span 0.13 eV (20% of r²SCAN+rVV10's value), and agree on the sign.", "binding_energy": "The 4 functionals span 1.05 eV (67% of r²SCAN+rVV10's value), and agree on the sign.", "top_over_the_free_atom": "The 4 functionals span 1.06 eV (116% of r²SCAN+rVV10's value), and agree on the sign."}, "rates": {"about": "log₁₀ of the passages a second of an atom at the upper landing, by Arrhenius's law with an assumed, and not calculated, attempt frequency of 10¹³ per second. It leaves out getting away on the far side, and the atom's leaving by easier ways.", "at_100_C": {"r²SCAN+rVV10": 4.2, "HSE06+rVV10": 5.0, "rev-vdW-DF2": 5.3, "RPBE": 6.0, "spread_in_decades": 1.8}, "at_400_C": {"r²SCAN+rVV10": 8.1, "HSE06+rVV10": 8.6, "rev-vdW-DF2": 8.7, "RPBE": 9.1, "spread_in_decades": 1.0}}, "landing_from_above": {"height_A": 0.68, "nearest_neighbours_A": {"H": [1.43], "B": [1.91], "N": [2.04]}, "guest_hirshfeld_moment_muB": 0.0, "guest_bader_charge_e": 0.12, "sheet_bonds_opened": ["B–H from 1.20 to 2.27 Å"], "largest_move_of_a_sheet_atom_A": 1.6, "cell_moment_muB": {"r²SCAN+rVV10": 0.0, "HSE06+rVV10": 0.0, "rev-vdW-DF2": 0.0, "RPBE": 0.0}, "highest_filled_and_lowest_empty_level_from_the_upper_vacuum_eV": {"r²SCAN+rVV10": [-4.46, -2.0], "HSE06+rVV10": [-5.52, -1.69]}}, "top_of_the_path": {"height_A": -0.25, "nearest_neighbours_A": {"H": [1.47], "B": [1.95]}, "guest_hirshfeld_moment_muB": 0.0, "guest_bader_charge_e": 0.12, "largest_move_of_a_sheet_atom_A": 1.39, "cell_moment_muB": {"r²SCAN+rVV10": 0.0, "HSE06+rVV10": 0.0, "rev-vdW-DF2": 0.0, "RPBE": 0.0}, "highest_filled_and_lowest_empty_level_from_the_upper_vacuum_eV": {"r²SCAN+rVV10": [-4.0, -2.59], "HSE06+rVV10": [-5.07, -2.21]}, "energy_of_bending_the_sheet_alone_eV": 1.55}, "path": {"about": "From above to below, in r²SCAN+rVV10. Energies count from the landing from above, and the images' include the smearing's entropy.", "steps": [{"minimum_eV": 0.0, "height_A": 0.68, "nearest_neighbours_A": {"H": [1.43], "B": [1.91], "N": [2.04]}}, {"hop": "climbed", "top_eV": 0.65, "images_height_A": [0.68, 0.67, 0.01, -0.25, -0.67, -0.55, -0.7, -0.55, -0.7], "images_eV": [0.0, 0.03, 0.32, 0.65, 0.03, 0.16, 0.01, 0.17, 0.0], "images_cell_moment_muB": [0, 0, 0, 0, 0, 0, 0, 0, 0], "its_dips_relaxed": [{"minimum_eV": 0.0, "height_A": -0.7, "nearest_neighbours_A": {"H": [1.43], "B": [1.91], "N": [2.04]}}, {"minimum_eV": 0.0, "height_A": -0.7, "nearest_neighbours_A": {"H": [1.43], "B": [1.91], "N": [2.04]}}]}, {"minimum_eV": 0.0, "height_A": -0.68, "nearest_neighbours_A": {"H": [1.43], "B": [1.91], "N": [2.04]}}], "crosses_this_far_from_the_axis_A": 1.2, "higher_paths_tops_eV": [0.68]}, "structures": {"about": "Cartesian positions in Å, from r²SCAN+rVV10, of the guest and of 24 of the sheet's atoms about its way.", "cell": [[14.996, 0.0, 0.0], [-7.498, 12.987, 0.0], [0.0, 0.0, 14.0]], "empty": ["B -1.25 3.62 0.00", "N 0.00 2.95 0.00", "B 2.51 -2.89 0.01", "N 2.56 -1.48 0.01", "B 2.53 1.46 0.01", "N 3.75 0.73 0.01", "B 1.25 3.62 0.00", "N 2.51 2.89 0.01", "B 3.76 -0.72 0.01", "N -3.75 0.73 -0.01", "B -2.51 -2.89 -0.01", "N -1.25 -3.62 -0.01", "B -3.76 -0.72 -0.01", "N -2.56 -1.48 -0.02", "B -2.53 1.46 -0.01", "N -2.51 2.89 0.00", "B 0.00 -2.92 0.00", "N 1.25 -3.62 0.00", "H 0.00 -1.73 -0.01", "H -1.69 -0.97 -0.02", "H -1.50 0.86 -0.01", "H 0.00 1.95 0.01", "H 1.50 0.86 0.01", "H 1.69 -0.97 0.02"], "landing_from_above": ["Ni 0.61 1.22 0.60", "B -1.24 3.62 -0.16", "N 0.03 2.93 -0.36", "B 2.51 -2.88 -0.10", "N 2.55 -1.47 -0.09", "B 2.45 1.49 0.16", "N 3.70 0.74 0.10", "B 1.29 3.65 -0.19", "N 2.52 2.92 -0.12", "B 3.74 -0.71 0.03", "N -3.73 0.74 0.14", "B -2.49 -2.89 0.05", "N -1.24 -3.61 -0.03", "B -3.74 -0.72 0.15", "N -2.54 -1.47 0.14", "B -2.51 1.47 0.14", "N -2.49 2.89 -0.06", "B 0.01 -2.92 -0.14", "N 1.25 -3.62 -0.12", "H 0.00 -1.73 -0.25", "H -1.66 -0.98 0.16", "H -1.45 0.90 0.31", "H 0.05 2.15 -1.03", "H 1.11 0.12 1.37", "H 1.69 -0.95 -0.03"], "top_of_the_path": ["Ni 0.80 0.40 -0.30", "B -1.26 3.64 -0.28", "N -0.02 3.01 -0.51", "B 2.52 -2.90 0.35", "N 2.60 -1.49 0.54", "B 2.46 1.40 -0.21", "N 3.72 0.71 0.07", "B 1.25 3.63 -0.32", "N 2.48 2.86 -0.25", "B 3.77 -0.73 0.26", "N -3.75 0.73 -0.05", "B -2.51 -2.89 0.06", "N -1.24 -3.61 0.11", "B -3.76 -0.72 -0.01", "N -2.56 -1.47 0.02", "B -2.53 1.47 -0.12", "N -2.51 2.89 -0.19", "B 0.00 -2.92 0.19", "N 1.25 -3.61 0.27", "H 0.02 -1.69 0.16", "H -1.69 -0.97 0.01", "H -1.46 0.88 -0.11", "H 0.01 2.01 -0.73", "H 1.78 0.71 -1.34", "H 1.74 -0.96 0.67"]}, "notes_on_the_results": {"doubts": ["At the landing from above the guest has pulled one of the sheet's atoms from its place, so the opening has changed."]}, "run_times": ["relaxation with r²SCAN+rVV10 in our DFT code (2 atoms): 4 s on 8 vCPUs (AMD EPYC).", "starting structures, relaxed by the learned potential PET-MAD-S 1.6 (72 atoms): 82 s on 4 vCPUs (AMD EPYC).", "r²SCAN+rVV10 relaxations in our DFT code, with searches for lower electronic states, 13 runs (72 to 73 atoms): 33 to 385 s each on 16 vCPUs (AMD EPYC).", "a search for resting places and paths, by the learned potential PET-MAD-S 1.6 (73 atoms): 1,008 s on 8 vCPUs (AMD EPYC).", "r²SCAN+rVV10 climbing elastic band in our DFT code, with a search for lower electronic states at its top, 2 runs (73 atoms): 449 to 1,126 s each on 16 vCPUs (AMD EPYC, Intel Xeon).", "single points in our DFT code, with searches for lower electronic states, by r²SCAN+rVV10, rev-vdW-DF2, RPBE, 4 runs (1 to 73 atoms): 76 to 151 s each on 16 vCPUs (AMD EPYC).", "HSE06+rVV10 single point in our DFT code, started from r²SCAN+rVV10's, with searches for lower electronic states, 4 runs (1 to 73 atoms): 22 to 33 s each on one H200.", "single points in our DFT code, with searches for lower electronic states, by r²SCAN+rVV10 (72 atoms): 66 s on 16 vCPUs (Intel Xeon).", "r²SCAN+rVV10 relaxation of the solid metal in our DFT code (1 atoms): 9 s on 8 vCPUs (AMD EPYC)."]}